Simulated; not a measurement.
{"formula": "In2Sn2S3", "space_group": "C2/c", "property": "surface energy and work function", "of": {"face": "(1 1 -1)", "termination": "half a plane of S, with In at 0.48 Å beneath it as cut"}, "method": {"name": "r²SCAN+rVV10 on a slab", "program": "dft"}, "notes": ["The cut leaves half of one plane on each side, and a face that ends in a whole plane can have very different values.", "The slab is bare and stoichiometric. A learned potential (PET-OMat) chose its cut and starting positions, from which r²SCAN+rVV10 relaxed it.", "The values leave out spin–orbit coupling."], "caution": "Some of these results are doubtful; see the notes after them.", "values": {"surface_energy_J_per_m2": null, "work_function_eV": null}, "structure": {"cell": {"a": 12.351, "b": 8.176, "c": 7.119, "beta": 103.54}, "sites": [["In", "8f", 0.1056, 0.1302, 0.0661], ["Sn", "8f", 0.1298, 0.3629, 0.4774], ["S", "4e", 0, 0.5757, 0.25], ["S", "8f", 0.2611, 0.4162, 0.1793]], "relaxed_in": "r²SCAN+rVV10", "starting_structure": "a calculated one from the Open Quantum Materials Database", "slab": {"atoms": 42, "thickness_A": 15.6, "surface_cell": {"a": 7.41, "b": 9.22, "gamma": 99.4}}}, "ground_state": {"method": "r²SCAN+rVV10", "program": "dft", "energy_above_hull_meV_per_atom": 131, "magnetic_order": "none"}, "notes_on_the_results": {"notes": ["More than 3.5 Å below the face, neighbouring atoms move 0.6 Å against each other as the slab relaxes, so it may no longer be a piece of this crystal. So its figures are unreliable, and none is given as a value.", "The cut breaks 5.9 In–S (2.69 to 3.01 Å), 5.9 Sn–S (2.84 to 2.99 Å) and 1.5 In–In (3.33 Å) bonds per nm², besides 3.0 In–S (3.34 Å) contacts, for the two new faces together.", "The remaining notes are on the crystal's structure and ground state.", "The crystal's relaxation moved far from the starting structure.", "The ground state's bands, in r²SCAN+rVV10, touch or overlap only slightly, and that functional can close a real gap."], "on_the_method": {"known_error": "None applies, since it gives no value."}}, "run_times": {"this_property": ["The learned potential PET-OMat, first guess at the structure, which DFT may not use (14 atoms): 8 s on 4 vCPUs (AMD EPYC).", "The learned potential PET-OMat, screening and relaxations of candidate slabs, 4 runs (at most 112 atoms): from 60 s (1 face) to 6.2 min (15 faces) on 16 vCPUs, summing to 10 min.", "r²SCAN+rVV10 relaxation in a fixed cell, 5 runs (cell with vacuum): from 77 s (56 atoms, 15 k-points, 6 steps) to 3.4 min (42 atoms, 20 k-points, 14 steps) on 16 vCPUs, summing to 12 min.", "r²SCAN+rVV10 single point, 8 runs: from 54 s (14 atoms, 736 k-points) to 3.2 min (56 atoms, 32 k-points, cell with vacuum) on 16 vCPUs (Intel Xeon), summing to 15 min.", "r²SCAN+rVV10 single point with band energies, 3 runs (cell with vacuum): from 80 s to 3.0 min (both of those: 56 atoms, 32 k-points, bands at 17 k-points) on 16 vCPUs, summing to 6.0 min.", "Together these used 12 vCPU-hours.", "These runs were for 5 cuts of its faces together."]}}